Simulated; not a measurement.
{"formula": "CaSnO3", "space_group": "Pnma", "property": "barrier to an ion's migration", "of": {"ion": "O", "charge": -2, "mechanism": "vacancy", "path": "the easiest"}, "method": {"name": "r²SCAN in a supercell, on paths from nudged elastic bands in the learned potential PET-MAD", "program": "The DFT code, with UPET 0.3.1 and ASE 3.30 for the paths", "known_error": "For doubly charged ions in crystals without moments we have compared only four barriers with measurements, which plain r²SCAN missed by 0.1 to 0.3 eV, three of them too low."}, "notes": ["The barrier is the least energy, above the lowest form of one isolated vacancy, at which the hops that were found join into an endless path. The energy to make the vacancy, its binding to other defects, and zero-point motion are left out.", "The supercell has 80 atoms and repeats every 11.0 Å, with the crystal's lattice held. The vacancy is made by removing O²⁻, against a uniform background charge, so no polaron goes with it.", "The potential's own values and the size corrections come from structures that the learned potential PET-MAD relaxed and DFT didn't. The potential was trained on r²SCAN, and has no notion of charge.", "Each energy has its own size correction, for the strain between the defect and its periodic copies, which the potential finds in a cell of 320 atoms. By a sum over point charges, the charge's interaction with its copies makes the barrier too high by about 0.5 eV divided by the static permittivity, which wasn't calculated.", "An element's sites are numbered in the order in which the structure lists them.", "Fixed settings of the search for hops, unless a run says otherwise: BFGS relaxes the defect's forms to 0.015 eV/Å or for 150 steps, whichever comes first. A band starts with 5 to 9 images between its ends, and has springs of 1 eV/Å² and the improved tangent. FIRE moves it to 0.3 eV/Å or for 25 steps, and then, with its top image climbing and looser limits for the others, to 0.04 eV/Å or for 80 steps. A band that passes a resting place is split there. A top image that hasn't settled is then moved on its own, by BFGS. A hop is given up if its ends relax to other places, if over 0.12 eV/Å is left on its top image, or if an atom jumps over 2.2 Å between images. In a larger cell BFGS relaxes each form and saddle to 0.01 eV/Å or for 110 steps, with a saddle kept from moving along its band. Any band still running 120 minutes into the search is stopped, and so is any relaxation at 180 minutes.", "Fixed settings of DFT's correction of a hop: it takes up to 10 quasi-Newton steps, which start from the potential's force constants and move no atom over 0.2 Å. They end once the next is predicted to change the energy by under 0.02 eV, or 0.06 after the last that is allowed, and that change is added. A saddle whose first forces reach 0.15 eV/Å (rms) is also tested by a step off it.", "The values leave out spin–orbit coupling.", "The remaining notes are on the crystal's structure and ground state.", "The gap in r²SCAN is typically 20 to 30% too narrow, by our tests."], "caution": "Some of these results are doubtful; see the notes after them.", "structure": {"cell": {"a": 5.684, "b": 7.894, "c": 5.513}, "sites": [["Ca", "4c", 0.0533, 0.25, 0.4859], ["Sn", "4a", 0, 0, 0], ["O", "4c", 0.4615, 0.25, 0.6034], ["O", "8d", 0.2012, 0.5542, 0.6978]], "relaxed_in": "r²SCAN", "starting_structure": "a measured one from the Crystallography Open Database"}, "values": {"barrier_eV": 0.71, "path_crosses_the_crystal": "in the bc plane", "hops_calculated_in_DFT": [{"between": "O2 and O1", "length_Å": 2.87, "saddle_above_the_lowest_form_eV": 0.63}, {"between": "O2 and O1", "length_Å": 2.87, "saddle_above_the_lowest_form_eV": 0.71}, {"between": "O2 and O2", "length_Å": 2.94, "saddle_above_the_lowest_form_eV": 0.72}, {"between": "O2 and O2", "length_Å": 2.9, "direction": "in the ac plane", "saddle_above_the_lowest_form_eV": 0.75}, {"between": "O2 and O1", "length_Å": 2.97, "saddle_above_the_lowest_form_eV": 0.86}], "energy_above_the_lowest_form_eV": {"O2": 0.0, "O1": 0.04}, "neighbours_of_the_moving_ion": {"at_the_limiting_saddle": "1 Sn at 1.94 Å and 2 Ca at 2.25 to 2.28 Å", "nearest_other_atom_there": "O at 2.64 Å", "nearest_Sn_there_had_they_not_moved": "1.78 Å", "nearest_Sn_when_it_is_on_its_lattice_site": "2 at 2.07 Å"}, "size_correction_in_the_barrier_eV": -0.05, "by_the_learned_potential_alone": {"barrier_eV": 0.79, "energies_along_the_limiting_hop_without_size_correction_eV": [0.01, 0.23, 0.52, 0.85, 0.65, 0.18, 0.0], "limiting_hop_bows_by_Å": 0.4}}, "ground_state": {"method": "r²SCAN", "program": "dft", "energy_above_hull_meV_per_atom": 0, "magnetic_order": "none"}, "notes_on_the_results": {"notes": ["As the potential relaxes it, without DFT, the vacancy is lowest at O2. It is as low at O1.", "On the potential's vacancy and saddle, r²SCAN found forces of 0.10 eV/Å (rms). Relaxing them in r²SCAN moved atoms by up to 0.05 Å. That took 1 step for the vacancy and 1 step for the saddle.", "Joining hops into one network in all three directions takes 0.75 eV, by a calculation that rests partly on structures which only the potential relaxed.", "In the supercell the potential has 0.85 eV for the saddle that limits its own easiest path, and on the same structures, with no atom moved, a second potential, PET-OMat, has 0.85 eV.", "The search follows a limited number of forms and hops, and can miss a lower path. Of 13 candidate hops, 9 were followed to a saddle."]}, "run_times": {"this_property": ["The learned potential PET-MAD, relaxations and nudged elastic bands for a vacancy's hops (79 atoms, at least 9 paths, minima and saddles relaxed again with 319 atoms): 9.7 min on 16 vCPUs (AMD EPYC).", "The learned potential PET-MAD, finite-difference Hessian to precondition DFT's steps, 7 runs (79 atoms): 66 to 81 s each on 4 vCPUs (AMD EPYC), summing to 8.8 min.", "r²SCAN single point, 14 runs (79 atoms, 1 k-point, charged cell): 20 to 35 s each on 4 vCPUs (AMD EPYC), summing to 5.5 min.", "Together these used 3.5 vCPU-hours."]}}